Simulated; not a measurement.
{"formula": "Ti3Sn", "space_group": "I4/mmm", "property": "plasma frequency and Fermi velocity", "method": {"name": "r²SCAN", "program": "The DFT code and BoltzTraP2 26.3.1", "known_error": "In our tests on 28 metals, its plasma frequencies missed the measured ones by 13% in the median and were mostly too high, most of all in the magnets Fe and FeSn, at 1.7 and 2.6 times the measured."}, "notes": ["BoltzTraP2 interpolated the bands from 404 irreducible k-points. The sums over the Fermi surface are at 300 K, without spin–orbit coupling, averaged over magnetic domains. The plasma frequency is Drude's, unscreened. All electrons are taken to have one mean free path λ, which isn't calculated. Correlations that make electrons heavier are left out.", "These are the figures of the magnetic order that is given, and can change much with that order.", "The remaining notes are on the crystal's structure and ground state.", "r²SCAN can give a metal moments that are too large, or that the real one lacks, and can choose the wrong order."], "caution": "The crystal's structure or ground state is in some doubt; see the notes after the results.", "structure": {"cell": {"a": 4.055, "c": 8.842}, "sites": [["Ti", "2a", 0, 0, 0], ["Ti", "4d", 0, 0.5, 0.25], ["Sn", "2b", 0, 0, 0.5]], "relaxed_in": "r²SCAN", "starting_structure": "a calculated one from the Open Quantum Materials Database"}, "values": {"plasma_frequency_eV": 2.34, "rms_fermi_velocity_1e5_m_per_s": 2.47, "resistivity_times_mean_free_path_1e-16_ohm_m2": 23.1, "lowest_plasma_frequency_eV": 1.77, "highest_plasma_frequency_eV": 2.58, "resistivity_times_mean_free_path_along_best_axis_1e-16_ohm_m2": 19.4, "resistivity_times_mean_free_path_along_worst_axis_1e-16_ohm_m2": 37.6}, "ground_state": {"method": "r²SCAN", "program": "dft", "energy_above_hull_meV_per_atom": 27, "magnetic_order": "antiferromagnetic"}, "notes_on_the_results": {"notes": ["The plasma frequency is 2.58 eV in the ab plane and 1.77 along c, with a root mean square of 2.34. On their own k-mesh, these sums have 0.62 states per eV and atom at the Fermi level.", "The resistivity times λ is 19.4 × 10⁻¹⁶ Ω m² in the ab plane and 37.6 along c, with a harmonic mean of 23.1.", "The remaining notes are on the crystal's structure and ground state.", "The crystal lies 27 meV per atom above another structure of this formula, one built by analogy in space group Pm-3n.", "Another structure of this formula, one from the Materials Project in space group Cmcm, lies 13 meV per atom below the crystal.", "In its magnetic order, a distortion strains the crystal by up to 0.5% and shifts atoms by up to 0.01 Å, which is averaged out in the structure that is given."]}, "run_times": {"this_property": ["r²SCAN single point with band energies, 3 runs (8 atoms, 1,600 k-points, spin-polarised): from 66 s (bands at 404 k-points) to 81 s (bands at 148 k-points) on 16 vCPUs (Intel Xeon), summing to 3.6 min.", "BoltzTraP2, band interpolation and Boltzmann transport, 2 runs (8 atoms, 12 bands): 6 s (148 irreducible k-points) and 7 s (404 irreducible k-points) on 4 vCPUs (AMD EPYC).", "Together these used 59 vCPU-minutes."]}}